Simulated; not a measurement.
{"formula": "Hg2PdF6", "space_group": "P4_2/mnm", "property": "magnetic ground state among collinear orders", "method": {"name": "r²SCAN", "program": "dft", "known_error": "On insulators without a U in our tests, it told rightly whether a magnet has a net moment or is an antiferromagnet in 124 of 135, missed measured ordered moments by 0.4 μB on average, and gave an order to 9 of 22 that really have none. Its competing phases and elements may have used any of our builds. Put on one zero, their energies agreed within 0.13 meV per atom in nine of ten, but about one magnetic run in fifty ended in another state."}, "notes": ["The moments are spins alone, and a site's is that within a sphere whose radius is about 0.4 of its atom's shortest bond.", "A label such as F1 counts that element's sites, in the structure's order.", "The values with spin–orbit coupling rest on a further run, with no atom moved and the spins started along c. All the others leave it out."], "caution": "Some of these results are doubtful; see the notes after them.", "values": {"magnetic_order": "antiferromagnetic", "kind_of_order_is_decided_in_this_method": true, "net_moment_μB_per_formula_unit": 0.0, "site_moments_μB": {"Pd": [1.4, -1.4], "F1": [0.06, -0.06], "F2": [0.07, -0.07]}, "with_spin_orbit": {"sizes_of_spin_moments_μB": {"Pd": 1.39}}, "without_it_on_the_same_k_points": {"sizes_of_spin_moments_μB": {"Pd": 1.4}}, "list_of_orders": [{"order": "the ground state's order (spins opposed in half of the Pd–Pd pairs at 5.13 Å and half at 6.50 Å)", "energy_meV_per_magnetic_atom": -5.6}, {"order": "spins opposed in all of the Pd–Pd pairs at 5.13 Å and half at 6.50 Å", "energy_meV_per_magnetic_atom": -3.9}, {"order": "parallel spins", "energy_meV_per_magnetic_atom": 0}, {"order": "spins opposed in none of the Pd–Pd pairs at 5.13 Å and half at 6.50 Å", "energy_meV_per_magnetic_atom": 1.0}]}, "structure": {"cell": {"a": 5.127, "c": 10.796}, "sites": [["Hg", "4e", 0, 0, 0.3339], ["Pd", "2a", 0, 0, 0], ["F", "4f", 0.2981, 0.2981, 0], ["F", "8j", 0.3129, 0.3129, 0.3417]], "relaxed_in": "r²SCAN", "starting_structure": "a calculated one from the Alexandria database"}, "ground_state": {"method": "r²SCAN", "program": "dft", "energy_above_hull_meV_per_atom": 44}, "notes_on_the_results": {"notes": ["By their coarse meshes of k-points, the list's energies can be several meV off.", "Spins are opposed in half of the Pd–Pd pairs at 5.13 Å and in half at 6.50 Å. The spins form (100) layers 2.6 Å apart, two up and two down.", "This is the lowest state found from six collinear starts. The list's distances and energies, per Pd, are from rougher runs with fewer k-points, on the structure relaxed from parallel spins. With the full k-points, and relaxed only where that promised a gain, this state lies 5.6 meV per Pd below parallel spins. Relaxing this order promised next to no gain, so its structure is the one to which the parallel start relaxed. The list leaves out further states, from +2.0 up.", "Without a U, the gap in r²SCAN of a compound with moments on an open d shell can be several times too narrow."]}}